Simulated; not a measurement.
{"material": "amorphous SiO₂/largely crystalline HfO₂ with an oxide layer of 50% Ac and 50% Ce, at 3.6×10¹⁴ cations/cm²", "family": "thinner and thicker dipole layers between amorphous silica and largely crystalline hafnia", "design": {"dopant": "Ce", "codopant": "Ac", "share": 50, "cations": 4}, "added_cations_1e14_per_cm2": {"Ac": 1.81, "Ce": 1.81}, "method": "Learned potentials made this structure. NEP89 quenched the two films, and PET-MAD relaxed them, and then, with every mass set to 25 u, melted the middle of the stack at 5000 K, held it at 3200 K for 4.5 ps, cooled it to 1400 K in 9 ps and then to 100 K, and relaxed it. r²SCAN at 500 eV (PAW, Γ point, dipole correction) then relaxed it for up to 12 steps, towards 0.12 eV/Å. Atoms tagged 0 stayed where the potentials put them, and those tagged 2 moved as one body. The undoped stacks' and crystalline oxides' values were calculated beforehand in the DFT code, with the same PAW files. A threshold shift is the vacuum step of a blank, which is the same stack with a layer of HfO₂, less this stack's. The blank's layer has as many cations as this one. What HSE06 adds to the blank is taken from a blank with eight. No cell was tested for whether bonds still join the silica to the hafnia.", "check_against_measurements": "At this dose the method failed its check. With La, Al and Y, mean shifts from the blank were 0.165 V off, where predicting no shift gives 0.166, though the three came out in the measured order. From the stack with no layer, which wasn't the check's zero, they were 0.05 V off. The measured values were interpolated or scaled from other doses, and the other elements and quantities are unchecked at this one. No measured shift was compared for Ac. No measured shift was compared for Ce.", "limits": "There is no silicon channel, gate metal or fixed charge, and the layer was put at the interface by hand. The potentials have no explicit long-range electrostatics. PET-MAD's energies favour large dipoles more than r²SCAN's do, so it probably exaggerates differences between layers. The slab's free faces can set its gap. The melt's height is fixed by an assumed volume for each oxide, which the added thickness mostly repeats.", "note": "This is one small glass. Its step scatters from glass to glass by 0.6 to 1.2 V, depending on the layer, so only the mean of many is a prediction. A state's shares are as the DFT code divides it among the atoms, and another division would give other shares.", "zero_of_the_shifts": "The blank only adds HfO₂ to HfO₂, which should shift nothing, yet its vacuum step lies 0.21 ± 0.05 V from that of the stack with no layer, for an unknown cause. So the zero of these shifts is unsure by about that much, and those from the blank were mostly more negative than the measured ones.", "threshold_shift_of_all_cells_V": {"mean": -0.385, "standard_error": 0.079, "cells": 124, "mean_from_the_stack_with_no_layer": -0.179}, "r2SCAN": {"vacuum_step_hafnia_less_silica_eV": -1.942, "slab_gap_eV": 1.43, "highest_filled_state_shares": {"O": 0.94, "Si": 0.0, "Hf": 0.05, "Ce": 0.0, "Ac": 0.01}, "lowest_empty_state_shares": {"O": 0.04, "Si": 0.0, "Hf": 0.0, "Ce": 0.96, "Ac": 0.0}, "threshold_shift_V": 0.399, "largest_force_left_eV_per_angstrom": 0.084, "dopants": {"Ac": {"effective_coordination_number": 5.46, "oxygen_bond_angstrom": 2.533, "share_of_its_oxygens_on_Si": 0.38, "share_of_its_oxygens_on_Hf": 0.69}, "Ce": {"effective_coordination_number": 4.65, "oxygen_bond_angstrom": 2.211, "share_of_its_oxygens_on_Si": 0.45, "share_of_its_oxygens_on_Hf": 0.73}}, "Si_O_Si_bridges": 43, "oxygens_on_one_Si": 10, "O_O_bonds": 0}, "structure_from_the_learned_potentials": {"cell_angstrom": [10.5, 10.5, 28.0], "elements": "O Si Si Si O O O Si O O O O O O O Si O O Si Si O O Si O O Si O O Si O Si O Si O Si O O O Si O O O O O Si Si O O O Si O O O O Si O O Si O O O O O Si O Si O Si Si Si O O O O O Hf O Hf O O Hf Hf Hf Hf Hf O O O Hf O O O O Hf O Hf O O O O O O O O O O O O O Hf O Hf Hf O Hf Hf O O O O Hf Hf O O O Hf O O Hf O Hf Hf Hf O O O Hf O O O O Hf O O O O O Ce O O Ac O O Ac Ce", "tags": "11101010011010101100010010001110100001111110111101101010100001010011101011112111111121212122222122121222122212212221111121112221112222112212212111111111111", "positions_angstrom": [[10.075, 4.594, 14.759], [6.759, 9.882, 10.287], [9.125, 8.779, 11.755], [6.634, 8.382, 7.468], [4.856, 5.368, 15.822], [3.826, 2.789, 8.783], [7.559, 8.995, 11.382], [9.465, 2.589, 8.235], [0.504, 2.255, 7.772], [10.085, 2.05, 14.329], [9.825, 7.501, 11.054], [0.215, 10.23, 7.729], [5.013, 3.266, 14.199], [9.564, 5.928, 6.048], [3.683, 10.05, 12.654], [0.152, 10.073, 6.094], [1.21, 0.706, 12.625], [5.776, 0.952, 13.05], [8.408, 1.641, 5.799], [4.251, 2.934, 7.243], [5.741, 6.997, 7.47], [1.75, 9.008, 11.298], [5.97, 5.375, 7.39], [7.142, 5.053, 6.327], [6.453, 5.658, 11.653], [5.689, 0.572, 6.061], [8.088, 7.968, 6.924], [10.138, 7.206, 8.359], [0.937, 10.439, 11.267], [1.949, 5.537, 12.014], [7.078, 4.981, 10.308], [8.391, 1.663, 7.433], [3.526, 3.15, 10.341], [6.766, 9.087, 8.91], [2.854, 0.858, 6.106], [1.548, 0.157, 5.434], [4.211, 0.313, 5.391], [1.351, 0.755, 9.933], [9.783, 6.506, 9.791], [7.323, 3.46, 10.882], [4.106, 4.619, 10.892], [7.354, 0.873, 10.103], [1.931, 3.332, 10.523], [4.683, 4.481, 6.944], [0.325, 3.465, 13.917], [2.962, 8.623, 12.281], [4.077, 5.688, 13.45], [9.413, 2.384, 9.827], [3.076, 2.492, 6.181], [8.154, 2.072, 10.795], [0.289, 5.269, 10.044], [6.43, 4.784, 8.826], [8.31, 5.899, 9.848], [9.149, 4.119, 7.839], [3.54, 5.803, 11.9], [2.651, 0.53, 7.717], [9.875, 10.053, 11.099], [9.586, 7.378, 6.825], [9.504, 0.503, 5.4], [8.792, 3.213, 5.4], [6.974, 1.133, 5.21], [4.058, 1.945, 11.281], [6.045, 9.573, 6.555], [4.707, 0.595, 11.926], [5.433, 1.809, 7.097], [8.686, 4.574, 6.345], [7.89, 0.528, 14.664], [8.556, 1.778, 13.867], [1.025, 4.468, 11.215], [1.196, 0.878, 8.35], [8.584, 1.648, 12.274], [10.424, 8.464, 5.928], [8.254, 10.328, 18.792], [5.986, 2.588, 16.835], [2.255, 5.56, 15.842], [8.943, 5.509, 16.047], [10.189, 1.194, 20.975], [3.293, 4.008, 18.798], [1.42, 7.978, 19.016], [10.175, 5.039, 17.615], [5.987, 1.518, 14.974], [10.309, 3.334, 18.577], [1.189, 6.554, 17.362], [5.866, 6.531, 17.285], [6.689, 4.973, 22.363], [2.64, 7.91, 16.794], [4.94, 8.925, 22.728], [4.861, 2.458, 19.145], [4.941, 7.557, 21.257], [4.992, 7.707, 18.861], [3.185, 3.722, 20.778], [6.689, 6.441, 20.969], [10.192, 3.722, 20.78], [10.189, 4.971, 22.366], [3.187, 1.193, 20.972], [6.587, 9.502, 18.431], [4.936, 3.676, 22.728], [1.442, 8.922, 22.729], [8.404, 2.782, 19.119], [10.188, 6.441, 20.973], [4.748, 10.274, 18.959], [1.441, 3.675, 22.74], [1.438, 0.864, 22.79], [8.439, 0.868, 22.789], [5.237, 10.138, 10.73], [8.435, 6.12, 22.787], [6.696, 3.72, 20.78], [4.94, 0.866, 22.782], [7.524, 6.348, 14.884], [4.94, 2.307, 21.256], [6.696, 8.97, 20.774], [4.37, 1.16, 17.499], [1.438, 7.556, 21.255], [1.438, 6.118, 22.787], [8.44, 7.558, 21.255], [6.591, 3.534, 18.475], [5.133, 7.869, 15.951], [7.558, 2.99, 14.34], [1.57, 2.574, 19.238], [1.942, 5.36, 18.721], [10.189, 10.218, 22.36], [3.261, 8.856, 18.567], [2.598, 0.02, 17.614], [1.863, 3.134, 14.308], [3.191, 6.442, 20.973], [6.691, 10.222, 22.359], [10.191, 8.971, 20.773], [10.218, 9.813, 16.016], [3.462, 3.857, 15.316], [7.393, 7.909, 17.48], [1.438, 2.309, 21.264], [8.441, 2.311, 21.262], [3.188, 10.218, 22.359], [8.444, 3.676, 22.739], [3.19, 2.995, 17.078], [6.014, 0.063, 16.739], [3.188, 4.97, 22.364], [6.693, 1.192, 20.97], [5.068, 5.006, 18.561], [4.941, 6.118, 22.79], [8.442, 8.925, 22.73], [3.567, 7.032, 15.159], [3.188, 8.97, 20.772], [9.267, 8.684, 13.366], [3.771, 7.386, 11.557], [7.401, 5.057, 17.384], [2.57, 8.2, 13.816], [8.56, 8.849, 15.351], [9.992, 7.174, 16.263], [0.08, 3.796, 12.344], [0.003, 10.378, 18.402], [3.989, 1.199, 15.421], [10.364, 1.938, 17.288], [1.711, 0.387, 14.82], [6.337, 4.916, 13.684]]}, "structure_after_r2SCAN": {"cell_angstrom": [10.5, 10.5, 28.0], "elements": "O Si Si Si O O O Si O O O O O O O Si O O Si Si O O Si O O Si O O Si O Si O Si O Si O O O Si O O O O O Si Si O O O Si O O O O Si O O Si O O O O O Si O Si O Si Si Si O O O O O Hf O Hf O O Hf Hf Hf Hf Hf O O O Hf O O O O Hf O Hf O O O O O O O O O O O O O Hf O Hf Hf O Hf Hf O O O O Hf Hf O O O Hf O O Hf O Hf Hf Hf O O O Hf O O O O Hf O O O O O Ce O O Ac O O Ac Ce", "tags": "11101010011010101100010010001110100001111110111101101010100001010011101011112111111121212122222122121222122212212221111121112221112222112212212111111111111", "positions_angstrom": [[10.287, 4.727, 14.779], [6.772, 9.895, 10.276], [9.136, 8.789, 11.714], [6.634, 8.382, 7.468], [4.999, 5.42, 15.663], [3.826, 2.789, 8.783], [7.563, 8.997, 11.368], [9.465, 2.589, 8.235], [0.504, 2.255, 7.772], [10.248, 2.174, 14.292], [9.817, 7.469, 11.07], [0.215, 10.23, 7.729], [5.205, 3.369, 14.041], [9.564, 5.928, 6.048], [3.683, 10.116, 12.606], [0.152, 10.073, 6.094], [1.168, 0.694, 12.567], [5.846, 0.932, 13.026], [8.408, 1.641, 5.799], [4.251, 2.934, 7.243], [5.741, 6.997, 7.47], [1.792, 9.026, 11.198], [5.97, 5.375, 7.39], [7.142, 5.053, 6.327], [6.46, 5.748, 11.582], [5.689, 0.572, 6.061], [8.088, 7.968, 6.924], [10.138, 7.206, 8.359], [0.935, 10.433, 11.208], [2.023, 5.645, 11.905], [7.097, 4.997, 10.284], [8.391, 1.663, 7.433], [3.567, 3.184, 10.332], [6.766, 9.087, 8.91], [2.854, 0.858, 6.106], [1.548, 0.157, 5.434], [4.211, 0.313, 5.391], [1.371, 0.797, 9.922], [9.802, 6.502, 9.78], [7.346, 3.499, 10.916], [4.164, 4.667, 10.814], [7.356, 0.898, 10.137], [1.98, 3.359, 10.559], [4.683, 4.481, 6.944], [0.472, 3.587, 13.894], [3.005, 8.666, 12.183], [4.143, 5.736, 13.354], [9.418, 2.406, 9.824], [3.076, 2.492, 6.181], [8.176, 2.101, 10.803], [0.324, 5.276, 9.992], [6.43, 4.784, 8.826], [8.336, 5.886, 9.814], [9.149, 4.119, 7.839], [3.619, 5.871, 11.804], [2.651, 0.53, 7.717], [9.885, 10.025, 10.993], [9.586, 7.378, 6.825], [9.504, 0.503, 5.4], [8.792, 3.213, 5.4], [6.974, 1.133, 5.21], [4.136, 2.009, 11.293], [6.045, 9.573, 6.555], [4.756, 0.632, 11.898], [5.433, 1.809, 7.097], [8.686, 4.574, 6.345], [8.061, 0.669, 14.658], [8.729, 1.901, 13.834], [1.085, 4.537, 11.184], [1.196, 0.878, 8.35], [8.69, 1.685, 12.254], [10.424, 8.464, 5.928], [8.408, 10.44, 18.414], [6.173, 2.705, 16.756], [2.409, 5.643, 15.876], [9.102, 5.704, 15.945], [10.366, 1.413, 20.853], [3.455, 4.234, 18.683], [1.64, 8.084, 18.927], [10.072, 5.576, 17.714], [6.155, 1.639, 14.887], [10.551, 3.807, 18.512], [1.298, 6.761, 17.283], [6.008, 6.664, 17.069], [6.866, 5.192, 22.242], [2.791, 8.073, 16.671], [5.118, 9.144, 22.606], [5.019, 2.68, 19.042], [5.118, 7.776, 21.136], [5.158, 7.909, 18.659], [3.362, 3.942, 20.656], [6.866, 6.66, 20.847], [10.37, 3.942, 20.659], [10.366, 5.191, 22.244], [3.364, 1.413, 20.85], [6.7, 9.636, 18.249], [5.114, 3.895, 22.606], [1.619, 9.141, 22.608], [8.616, 3.037, 19.014], [10.365, 6.661, 20.851], [4.915, 10.473, 18.857], [1.618, 3.894, 22.618], [1.616, 1.084, 22.668], [8.616, 1.087, 22.667], [5.246, 10.154, 10.707], [8.613, 6.339, 22.665], [6.873, 3.94, 20.658], [5.117, 1.085, 22.66], [7.638, 6.461, 14.801], [5.117, 2.526, 21.135], [6.874, 9.189, 20.652], [4.508, 1.368, 17.428], [1.616, 7.776, 21.133], [1.615, 6.338, 22.665], [8.617, 7.778, 21.134], [6.784, 3.712, 18.358], [5.234, 7.932, 15.708], [7.719, 3.117, 14.259], [1.698, 2.698, 19.133], [1.845, 5.327, 18.589], [10.366, 10.438, 22.239], [3.409, 9.041, 18.422], [2.755, 0.202, 17.473], [2.031, 3.275, 14.176], [3.368, 6.662, 20.851], [6.869, 10.441, 22.238], [10.368, 9.19, 20.652], [10.453, 10.066, 15.965], [3.64, 3.863, 15.21], [7.521, 8.049, 17.248], [1.616, 2.529, 21.142], [8.618, 2.53, 21.14], [3.366, 10.437, 22.237], [8.622, 3.896, 22.617], [3.349, 3.159, 17.042], [6.043, 0.171, 16.567], [3.365, 5.19, 22.242], [6.87, 1.412, 20.848], [5.201, 5.212, 18.409], [5.118, 6.338, 22.668], [8.62, 9.144, 22.609], [3.63, 7.076, 15.039], [3.366, 9.189, 20.651], [9.311, 8.761, 13.323], [3.862, 7.458, 11.467], [7.505, 5.187, 17.203], [2.611, 8.222, 13.708], [8.79, 9.052, 15.353], [10.215, 7.374, 16.016], [0.13, 3.938, 12.343], [0.189, 10.941, 18.269], [4.108, 1.547, 15.334], [10.498, 2.522, 17.12], [1.943, 0.423, 14.687], [6.443, 5.052, 13.622]]}, "run_times": ["melt and quench of 2 cells with the learned potential PET-MAD, 64 runs (155 atoms): 1,849 to 4,348 s each on 4 vCPUs (AMD EPYC, Intel Xeon).", "r²SCAN relaxation, 128 runs (155 atoms): 403 to 8,822 s each on 16 vCPUs (AMD EPYC, Intel Xeon).", "HSE06 single point, 4 runs (155 atoms): 722 to 1,228 s each on 16 vCPUs (AMD EPYC, Intel Xeon)."]}